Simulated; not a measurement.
{"formula": "CrFe5Ir6", "space_group": "Immm", "property": "electric field gradients and quadrupole couplings", "method": {"name": "r²SCAN", "program": "dft", "known_error": "These runs use the DFT code's usual PAW data, as the ground state did."}, "notes": ["The gradients are for atoms at rest. Vzz is the tensor's principal value of largest size. A coupling is the size of eQVzz/h, for the isotope's tabulated quadrupole moment Q (Stone, IAEA, INDC(NDS)-0833, 2021). A site's number counts its element's sites in the structure's order.", "Spin–orbit coupling is left out, which can move the gradients at and beside Ir. In our tests it moved some heavy elements' by next to nothing, and Bi's in Bi₂Se₃ by over half.", "At Cr, Fe1, Fe2 and Fe3, a coarser mesh of k-points may change the gradient by up to a quarter, or by 0.04 × 10²¹ V/m² where it is small.", "The gradients are those of the magnetic state, whose order, uneven filling of the orbitals or slight distortion can give a site a gradient or an asymmetry that the structure's symmetry forbids. Where it makes a site's atoms differ, the largest is given. An NQR line leaves out the hyperfine field of that order, which would split it.", "The remaining notes are on the crystal's structure and ground state.", "r²SCAN puts the magnetic metals Cr, Fe and Co too low in energy beside many of their compounds, so one that has been made can seem unstable, most of all where that element is among its competing phases.", "r²SCAN can give a metal moments that are too large, or that the real one lacks, and can choose the wrong order."], "caution": "Some of these results are doubtful; see the notes after them.", "values": {"sites": {"Cr": {"Vzz_1e21_V_per_m2": 2.1, "asymmetry": 0.96, "isotope": "53Cr", "quadrupole_coupling_size_MHz": 7.61, "highest_NQR_line_MHz": 4.35}, "Fe1": {"Vzz_1e21_V_per_m2": -2.13, "asymmetry": 0.55}, "Fe2": {"Vzz_1e21_V_per_m2": -1.51, "asymmetry": 0.28}, "Fe3": {"Vzz_1e21_V_per_m2": -1.86, "asymmetry": 0.4}, "Ir1": {"Vzz_1e21_V_per_m2": 14.0, "asymmetry": 0.11, "Vzz_axis": "along b", "isotope": "191Ir", "quadrupole_coupling_size_MHz": 276, "highest_NQR_line_MHz": 139}, "Ir2": {"Vzz_1e21_V_per_m2": 13.5, "asymmetry": 0.18, "Vzz_axis": "along b", "isotope": "191Ir", "quadrupole_coupling_size_MHz": 266, "highest_NQR_line_MHz": 134}}}, "structure": {"cell": {"a": 3.953, "b": 6.877, "c": 11.83}, "sites": [["Cr", "2a", 0, 0, 0], ["Fe", "2d", 0.5, 0, 0.5], ["Fe", "4i", 0, 0, 0.33], ["Fe", "4j", 0.5, 0, 0.1618], ["Ir", "4h", 0, 0.2462, 0.5], ["Ir", "8l", 0, 0.253, 0.167]], "relaxed_in": "r²SCAN", "starting_structure": "a calculated one from the Alexandria database"}, "ground_state": {"method": "r²SCAN", "program": "dft", "energy_above_hull_meV_per_atom": 28, "magnetic_order": "antiferromagnetic"}, "notes_on_the_results": {"notes": ["By Löwdin's projections in the DFT code, Ir1's d orbitals hold 8.08 electrons, and dxy + dx²−y² − (dxz + dyz)/2 − dz² is −0.07, with z along the axis of Vzz; Ir2's d orbitals hold 8.10 electrons, and dxy + dx²−y² − (dxz + dyz)/2 − dz² is −0.08, with z along the axis of Vzz. These counts move charge from anions to cations, so they compare only between sites with like neighbours, and to about 0.03 electron. A positive imbalance makes Vzz more positive, but uneven p orbitals, which aren't counted, often outweigh it.", "The gradient at Ir1 and Ir2 is less sure than the known error says.", "Where the asymmetry is near 1, Vzz's sign and axis say little.", "The remaining notes are on the crystal's structure and ground state.", "In its magnetic order, a distortion shifts atoms by up to 0.06 Å, which is averaged out in the structure that is given."]}, "run_times": {"this_property": ["r²SCAN single point with electric field gradients (24 atoms, 576 k-points, spin-polarised): 3.9 min on 16 vCPUs (Intel Xeon).", "r²SCAN single point with electric field gradients on a coarser k-mesh as a check (24 atoms, 294 k-points, spin-polarised): 4.2 min on 16 vCPUs (Intel Xeon).", "r²SCAN single point (24 atoms, 288 k-points, spin-polarised): 1.7 min on 16 vCPUs (AMD EPYC).", "Together these used 2.6 vCPU-hours."]}}